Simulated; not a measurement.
{"formula": "LaIrGe", "space_group": "I4_1md", "property": "Raman spectrum", "method": {"name": "harmonic modes at Γ, from force constants by perturbation theory in r²SCAN", "program": "The DFT code, with our own scripts for the modes and their symmetries", "known_error": "In our tests on 8 metals, half of 23 measured Raman lines were met within 2.1%, but three were 13 to 15% off."}, "notes": ["Only a few kinds of bond are examined in naming a mode's motion, so it may also stretch others.", "The lines' areas aren't calculated.", "The k-points can move a metal's low modes far: in our tests a denser mesh raised one by half in one metal, and made a large imaginary one real in another.", "The values leave out spin–orbit coupling.", "The remaining notes are on the crystal's structure and ground state.", "A real form can lie above another if it is made at high pressure or temperature. DFT can also misrank two forms, as r²SCAN puts rutile above anatase, and hcp Co above bcc."], "caution": "Some of these results are doubtful; see the notes after them.", "values": {"lines_allowed_by_symmetry": 10, "strongest_line_cm-1": null, "strongest_line_percent_of_area": null, "strongest_line_efficiency_1e-9_per_cm_per_sr": null, "total_efficiency_1e-9_per_cm_per_sr": null, "lines": [{"frequency_cm-1": 33, "symmetry": "E", "kinetic_energy_and_motion": "La 46%, Ir 41%"}, {"frequency_cm-1": 62, "symmetry": "E", "kinetic_energy_and_motion": "Ir 67%, La 28%"}, {"frequency_cm-1": 94, "symmetry": "A1", "kinetic_energy_and_motion": "La 64%, Ir 34%"}, {"frequency_cm-1": 99, "symmetry": "B1", "kinetic_energy_and_motion": "La 55%, Ir 39%"}, {"frequency_cm-1": 104, "symmetry": "E", "kinetic_energy_and_motion": "La 73%, Ir 25%"}, {"frequency_cm-1": 140, "symmetry": "B1", "kinetic_energy_and_motion": "Ir 57%, La 43%"}, {"frequency_cm-1": 150, "symmetry": "E", "kinetic_energy_and_motion": "Ge 82%, La 18%"}, {"frequency_cm-1": 212, "symmetry": "B1", "kinetic_energy_and_motion": "Ge 93%; stretches Ir–Ge"}, {"frequency_cm-1": 220, "symmetry": "A1", "kinetic_energy_and_motion": "Ge 79%, Ir 19%; stretches Ir–Ge"}, {"frequency_cm-1": 245, "symmetry": "E", "kinetic_energy_and_motion": "Ge 78%, Ir 20%; stretches Ir–Ge"}], "optical_modes_by_where_symmetry_allows_them": {"Raman": "3B1", "Raman and infrared": "2A1 + 5E"}}, "structure": {"cell": {"a": 4.373, "c": 14.241}, "sites": [["La", "4a", 0, 0, 0], ["Ir", "4a", 0, 0, 0.406], ["Ge", "4a", 0, 0, 0.5784]], "relaxed_in": "r²SCAN", "starting_structure": "a calculated one from the Materials Project"}, "ground_state": {"method": "r²SCAN", "program": "dft", "energy_above_hull_meV_per_atom": 6, "magnetic_order": "none"}, "notes_on_the_results": {"notes": ["In r²SCAN the crystal has no gap, so any laser would be in resonance.", "A separate calculation of its harmonic spectrum, by frozen waves, found no imaginary mode at its own wavevectors.", "The remaining notes are on the crystal's structure and ground state.", "The crystal lies 6 meV per atom above another structure of this formula, one built by analogy with a form of LaIrSi, in space group P2_13."]}, "run_times": {"this_property": ["r²SCAN DFPT Γ-point phonons with their ground state (6 atoms, 800 k-points): 6.0 min on 16 vCPUs (AMD EPYC)."]}}